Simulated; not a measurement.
{"formula": "MgCdTe2", "space_group": "R3m", "property": "lattice thermal conductivity", "of": {"temperature_K": 300}, "method": {"name": "the phonons' Boltzmann equation with three-phonon, four-phonon and isotope scattering, and wave-like tunnelling between branches, on forces from r²SCAN+rVV10", "program": "The DFT code, phono3py 4.13 and FourPhonon 1.3, with our own scripts for the force constants", "known_error": "In our test of r²SCAN near 300 K on 44 crystals that are bonded in three dimensions, it lay typically 13% above single crystals' measured values and 50% above polycrystals', and one in ten was off by a factor of 2."}, "notes": ["Mg and Cd are ordered here on sites with like surroundings, over which a real sample may mix them at random. The conductivity is the ordered model's. Scattering by disorder is left out, so the disordered alloy's may be several times lower, above all where it mixes unlike masses.", "The conductivity is a mean over directions, for the perfect lattice as it is at 0 K, whether or not that survives to this temperature.", "The force constants were fitted to the forces in 150 randomly displaced supercells, with Born charges found by perturbation theory with r²SCAN.", "The strongest bonds set the cubic forces' share, which says little of a loosely held atom.", "The carriers' medians are weighted by the heat that each mode carries, and that of the free path needn't be the product of the other two. These medians follow whichever modes still carry the heat, so more scattering can raise them.", "Branches are counted from the lowest at each wavevector.", "The phonons' mesh has 3,249 wavevectors, and a listed mode's share of the heat is that of all its equivalent wavevectors together. The modes nearest Γ also stand for the longer waves that the mesh misses, so their shares, and those of the lowest frequencies, depend on the mesh. The four-phonon rates are sampled at random, so the lifetime and share of a mode that is scattered mostly that way can be far off.", "Tunnelling between branches is in the conductivity, and is left out of the shares of the heat and of the medians. Tunnelling isn't calculated again for any figure in grains, with one isotope or without four-phonon scattering.", "The grains' walls are taken to scatter every phonon.", "Wavevectors q are in the reciprocal axes of the conventional cell.", "The values leave out spin–orbit coupling.", "The remaining notes are on the crystal's structure and ground state.", "The gap in r²SCAN+rVV10 is typically 20 to 30% too narrow, by our tests.", "With spin–orbit coupling a gap in r²SCAN+rVV10 is usually too narrow, so it needn't be nearer the real one than the gap without."], "values": {"conductivity_W_per_m_K": 5.8, "conductivity_by_axis_W_per_m_K": {"a": 6.1, "b": 6.1, "c": 5.4}, "isotopically_pure_conductivity_W_per_m_K": 6.0, "conductivity_in_100_nm_grains_W_per_m_K": 2.9, "lattice_thermal_diffusivity_mm2_per_s": 5.0, "isochoric_heat_capacity_MJ_per_m3_K": 1.17, "heat_carriers": {"median_free_path_nm": 96, "median_speed_km_per_s": 1.7, "median_lifetime_ps": 52, "percent_of_heat_capacity_that_carries_half_the_heat": 1.3}, "frequency_below_which_heat_is_carried_cm-1": {"50%": 26, "90%": 64}, "percent_of_heat_by_frequency_cm-1": {"0 to 10": 9, "10 to 20": 24, "20 to 30": 21, "30 to 40": 15, "40 to 50": 9, "50 to 60": 9, "60 to 70": 5, "70 to 80": 2, "80 to 90": 2, "over 90": 4}, "percent_of_heat_by_branch": {"1": 25, "2": 29, "3": 20, "4": 11, "5": 13, "6": 1, "7 to 12": 1}, "modes_that_carry_the_most_heat": [{"branch": 3, "at": "q = (1/19, 0, 0)", "equivalent_wavevectors": 6, "frequency_cm-1": 16, "speed_km_per_s": 3.7, "lifetime_ps": 230, "percent_of_heat": 5.1}, {"branch": 2, "at": "q = (1/19, 0, 0)", "equivalent_wavevectors": 6, "frequency_cm-1": 7, "speed_km_per_s": 1.8, "lifetime_ps": 800, "percent_of_heat": 4.0}, {"branch": 1, "at": "q = (1/19, 0, 0)", "equivalent_wavevectors": 6, "frequency_cm-1": 7, "speed_km_per_s": 1.8, "lifetime_ps": 530, "percent_of_heat": 2.7}, {"branch": 3, "at": "q = (1/19, 0, 1/3)", "equivalent_wavevectors": 6, "frequency_cm-1": 22, "speed_km_per_s": 3.2, "lifetime_ps": 130, "percent_of_heat": 2.1}, {"branch": 2, "at": "q = (0, 1/19, 1/3)", "equivalent_wavevectors": 6, "frequency_cm-1": 13, "speed_km_per_s": 2.2, "lifetime_ps": 260, "percent_of_heat": 2.0}, {"branch": 1, "at": "q = (1/19, 0, 1/3)", "equivalent_wavevectors": 6, "frequency_cm-1": 12, "speed_km_per_s": 1.7, "lifetime_ps": 380, "percent_of_heat": 1.8}, {"branch": 3, "at": "q = (0, 0, 1/3)", "equivalent_wavevectors": 2, "frequency_cm-1": 18, "speed_km_per_s": 3.6, "lifetime_ps": 190, "percent_of_heat": 1.8}, {"branch": 3, "at": "q = (0, 1/19, 1/3)", "equivalent_wavevectors": 6, "frequency_cm-1": 23, "speed_km_per_s": 3.4, "lifetime_ps": 92, "percent_of_heat": 1.6}], "heat_capacity_weighted_anharmonic_linewidth_percent_of_frequency": 1.4, "cubic_forces_at_classical_thermal_displacements_percent_of_harmonic": 24, "four_phonon_percent_of_heat_carrying_phonons_scattering": 25, "tunnelling_percent_of_conductivity": 1}, "structure": {"cell": {"a": 4.585, "c": 22.399}, "sites": [["Mg", "3a", 0, 0, 0], ["Cd", "3a", 0, 0, 0.4986], ["Te", "3a", 0, 0, 0.3725], ["Te", "3a", 0, 0, 0.8755]], "relaxed_in": "r²SCAN+rVV10", "starting_structure": "a calculated one from the Alexandria database"}, "ground_state": {"method": "r²SCAN+rVV10", "program": "dft", "energy_above_hull_meV_per_atom": 2, "magnetic_order": "none"}, "notes_on_the_results": {"notes": ["The conductivity would be 37% higher without four-phonon scattering, and 1% lower in the relaxation-time approximation.", "Our own correction for the longest sound waves, which phono3py's mesh samples poorly, gives 10% of the conductivity.", "A separate calculation of its harmonic spectrum, by frozen waves, found no imaginary mode at its own wavevectors."]}, "run_times": {"this_property": ["Drawing of randomly displaced supercells: 1 s on 4 vCPUs (Intel Xeon).", "r²SCAN+rVV10 single point, 90 runs: from 9 s (16 atoms, 2×2×2 k-mesh) to 32 s (24 atoms, 2×2×2 k-mesh) on 4 vCPUs, summing to 26 min.", "r²SCAN+rVV10 single point, 64 runs: from 7 s (20 atoms, 16 k-points) to 21 s (32 atoms, 18 k-points) on 16 vCPUs (AMD EPYC), summing to 11 min.", "r²SCAN DFPT permittivity and Born charges with their ground state (4 atoms, 108 k-points, 500-point k-mesh for the density and further k-points of its own for the field's response): 60 s on 4 vCPUs (AMD EPYC).", "phono3py and FourPhonon, phonon Boltzmann transport with three-phonon scattering and randomly sampled four-phonon processes, after a fit of force constants to given forces (4 atoms, 3,249 three-phonon q-points): 3.1 min on 16 vCPUs (AMD EPYC).", "Together these used 5.7 vCPU-hours."]}}